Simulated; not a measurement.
{"formula": "Na3BiO(OH)4·2H2O", "space_group": "P-1", "property": "Seebeck coefficient against doping and temperature", "of": {"carriers": "holes"}, "method": {"name": "Boltzmann equation at a constant relaxation time, on r²SCAN's bands with spin–orbit coupling and without rVV10", "program": "The DFT code and BoltzTraP2 26.3.1", "known_error": "In our only tests with gaps over 1 eV in r²SCAN, on three oxides and TiCoSb, whose gaps reach 2.2 eV, it fell short of all 14 measured coefficients, typically by a third. Our checks add no k-points between the lines that a note describes, so a value can occasionally be off by several times what they show, above all where many bands cross near an edge, as in a supercell."}, "notes": ["Each mass is that of one parabolic band with as many holes and the same conductivity or Seebeck coefficient.", "The values without an axis are for grains of all orientations side by side. In so low a symmetry the axes are the conductivity's principal ones, which are found anew at each doping and temperature.", "While one sign of carrier conducts, the coefficient depends on how the relaxation time changes with energy, and not on its length. The second set of values has scattering in proportion to the density of states, which in doped crystals missed measurements by more, nearly always falling short, and sometimes had the wrong sign.", "Doping only moves the Fermi level in the static crystal's bands, which is crude at 10²¹ per cm³. Phonon drag and polarons are left out, and whether the crystal can be so doped or so heated isn't calculated.", "The remaining notes are on the crystal's structure and ground state.", "Without spin–orbit coupling, a wide gap in r²SCAN+rVV10 of an oxide of Bi is typically within about 10% of the measured edge of absorption.", "With spin–orbit coupling a gap in r²SCAN+rVV10 is usually too narrow, so it needn't be nearer the real one than the gap without."], "caution": "Some of these results are doubtful; see the notes after them.", "values": {"net_doping_per_cm3": [1e+18, 1e+19, 1e+20, 1e+21], "seebeck_coefficient_microvolt_per_K": {"300 K": [768, 569, 371, 172], "600 K": [816, 617, 419, 219], "900 K": [833, 634, 436, 235]}, "seebeck_coefficient_with_scattering_by_density_of_states_microvolt_per_K": {"300 K": [777, 578, 380, 182], "600 K": [867, 668, 470, 276], "900 K": [904, 706, 507, 309]}, "seebeck_coefficient_by_axis_microvolt_per_K": {"best conducting": {"300 K": [758, 559, 360, 159], "600 K": [806, 607, 409, 211], "900 K": [826, 628, 429, 228]}, "second": {"300 K": [819, 620, 422, 225], "600 K": [850, 651, 452, 247], "900 K": [854, 656, 457, 254]}, "third": {"300 K": [750, 552, 354, 160], "600 K": [791, 593, 394, 192], "900 K": [806, 607, 408, 205]}}, "conductivity_over_relaxation_time_1e18_per_ohm_m_s": {"300 K": [0.0025, 0.025, 0.25, 2.3], "600 K": [0.002, 0.02, 0.2, 2.0], "900 K": [0.0018, 0.018, 0.18, 1.8]}, "conductivity_over_relaxation_time_by_axis_1e18_per_ohm_m_s": {"best conducting": {"300 K": [0.0056, 0.056, 0.56, 5.1], "600 K": [0.0043, 0.043, 0.42, 4.0], "900 K": [0.0037, 0.037, 0.36, 3.5]}, "second": {"300 K": [0.0013, 0.013, 0.13, 1.3], "600 K": [0.0015, 0.015, 0.15, 1.5], "900 K": [0.0015, 0.015, 0.15, 1.5]}, "third": {"300 K": [0.00052, 0.0052, 0.051, 0.45], "600 K": [0.00037, 0.0037, 0.037, 0.34], "900 K": [0.00029, 0.0029, 0.029, 0.27]}}, "fermi_level_below_the_valence_band_top_eV": {"300 K": [-0.18, -0.12, -0.06, 0.01], "600 K": [-0.4, -0.28, -0.16, -0.04], "900 K": [-0.63, -0.45, -0.27, -0.08]}, "conductivity_mass_in_electron_masses": {"300 K": [11, 11, 11, 12], "600 K": [14, 14, 14, 14], "900 K": [15, 15, 15, 16]}, "seebeck_mass_in_electron_masses": {"300 K": [8.4, 8.3, 8.3, 7.5], "600 K": [6.1, 6.1, 6.0, 5.7], "900 K": [4.6, 4.6, 4.6, 4.3]}, "highest_power_factor_over_relaxation_time_1e10_W_per_m_K2_s": {"300 K": 6.8, "600 K": 9.4, "900 K": 9.7}, "doping_at_that_power_factor_per_cm3": {"300 K": 9e+20, "600 K": 1e+21, "900 K": 1e+21}, "seebeck_coefficient_at_that_power_factor_microvolt_per_K": {"300 K": 182, "600 K": 219, "900 K": 235}, "gap_of_these_bands_eV": 4.27}, "structure": {"cell": {"a": 6.748, "b": 7.412, "c": 8.024, "alpha": 89.28, "beta": 92.54, "gamma": 64.21}, "sites": [["Na", "2i", 0.0502, 0.1243, 0.3705], ["Na", "2i", 0.2069, 0.3846, 0.633], ["Na", "2i", 0.3075, 0.6384, 0.3584], ["Bi", "2i", 0.4643, 0.8891, 0.6796], ["O", "2i", 0.0886, 0.1228, 0.6565], ["O", "2i", 0.1297, 0.1111, 0.084], ["O", "2i", 0.1808, 0.3794, 0.3502], ["O", "2i", 0.255, 0.701, 0.0655], ["O", "2i", 0.2569, 0.3805, 0.924], ["O", "2i", 0.3305, 0.6419, 0.6597], ["O", "2i", 0.431, 0.8774, 0.4218], ["H", "2i", 0.027, 0.8236, 0.9642], ["H", "2i", 0.0491, 0.1481, 0.7712], ["H", "2i", 0.1273, 0.4127, 0.2351], ["H", "2i", 0.1825, 0.9645, 0.0751], ["H", "2i", 0.2482, 0.496, 0.9931], ["H", "2i", 0.2218, 0.2873, 0.9894], ["H", "2i", 0.3224, 0.618, 0.7776], ["H", "2i", 0.404, 0.6838, 0.0514]], "relaxed_in": "r²SCAN+rVV10", "starting_structure": "a calculated one from the Materials Project"}, "ground_state": {"method": "r²SCAN+rVV10", "program": "dft", "energy_above_hull_meV_per_atom": 0, "magnetic_order": "none"}, "notes_on_the_results": {"notes": ["The holes are so heavy that they may hop rather than move in bands, which the calculation assumes.", "The bands have a gap of 4.27 eV, against a gap of 4.62 eV without spin–orbit coupling.", "Within 0.3 eV of their top, the valence bands have maxima at the zone-boundary point k = (0.5, 0.5, 0) (one valley) and at the zone-boundary point k = (0.5, 0, −0.5) (one valley, 0.06 eV lower). Here k is in the reciprocal axes of the conventional cell. Valleys with a barrier of under 15 meV between them count as one. Where two bands cross, the interpolation can make the crossing look like a valley.", "The sums count the calculated bands' states within 1.2 eV of the band edges, with BoltzTraP2's limit on the Fermi function's argument (fd._FD_XMAX) set to 60. For the second set, our script finds the mean squared velocity at each energy in bins of 0.005 meV, on up to eight randomly shifted k-meshes.", "BoltzTraP2 interpolated the bands from 507 k-points that symmetry leaves distinct, and misses further points near the edges by about 1 meV. The crystal's lattice planes lie up to 8.0 Å apart, so each k-point near a band edge was put on a line of 16 across the zone, at right angles to those planes. As a check, the sums were repeated with lines of half as many, and with a Fourier series that is smoother from one line to the next, each time with other random shifts. That changes the given tables of Seebeck coefficients and conductivities by 1% or less, with a coefficient's size taken as at least 86 μV/K and at most 500.", "The highest power factor is sought among the dopings of 10¹⁷ to 10²¹ per cm³ that give the coefficient the carriers' own sign, and leave the Fermi level within 0.5 eV of the gap. At 600 and 900 K it is still rising at one of those limits."]}, "run_times": {"this_property": ["r²SCAN single point, 2 runs (38 atoms): 7 s (36 k-points) and 20 s (120 k-points) on 16 vCPUs (AMD EPYC).", "r²SCAN single point with band energies, 3 runs (38 atoms, 36 k-points): from 8 s (bands at 15 k-points) to 18 s (bands at 132 k-points) on 16 vCPUs (AMD EPYC), summing to 37 s.", "r²SCAN+SOC single point with band energies, 2 runs (38 atoms, 36 k-points): 33 s (bands at 61 k-points) and 59 s (bands at 155 k-points) on 16 vCPUs (AMD EPYC).", "r²SCAN+SOC single point with band energies, 2 runs (38 atoms, 36 k-points): 3.5 min (bands at 168 k-points) and 14 min (bands at 169 k-points) on 16 vCPUs (Intel Xeon).", "BoltzTraP2, band interpolation and Boltzmann transport, 3 runs (38 atoms, 15 bands): from 16 s (255 irreducible k-points) to 20 s (507 irreducible k-points) on 4 vCPUs (AMD EPYC), summing to 55 s.", "BoltzTraP2, band interpolation and search for valleys (38 atoms, 15 bands, 176 irreducible k-points): 2 s on 4 vCPUs (Intel Xeon).", "Together these used 5.3 vCPU-hours."]}}